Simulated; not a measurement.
{"formula": "Mn(CO3)(SO4)", "space_group": "P2_1/m", "property": "orbital make-up of the electronic states", "method": {"name": "r²SCAN+U+rVV10 (U = 1.7 eV on Mn), with Löwdin's projections of the states", "program": "our DFT code", "known_error": "In our tests on eleven compounds of Cr to Ni, VASP's U, which acts on other orbitals than our DFT code's, gave the d states 1 to 9 points more of the valence edge, in one made the lowest empty state another band's, and moved the d states' centre up by up to 0.4 eV and the anion's p down by up to 0.6 in the five where those were compared, while another choice of orbitals often changes a share by 10 to 60% of itself."}, "notes": ["Our DFT code projects the states on free atoms' orbitals, made orthogonal by Löwdin's method, and our own script averages over energy, so counts and shares are approximate.", "A shell's centre is the mean energy of the middle 80% of its filled states, over all its element's atoms, and its marks are the means around their 10% and 90% points. Its count includes its share of the bonds, so a formally empty shell has one too.", "What a shell has below the lowest energy that is counted, as in the 2s bands of N, O and F, is left out, so its count can be short.", "Energies are from the valence-band top, and states are counted down to −12 eV. A shell may have gaps between its marks, so its centre is a mean and needn't be a level. Weight in a distant band can pull a mark far out, and the centre too.", "The U lowers the filled states of the shell that it acts on and raises the empty ones, so these figures depend on its size.", "The shares of the highest filled and the lowest empty state are means over any states that are degenerate with them. Those within 0.3 eV can differ, since a flatter band nearby can outweigh that state.", "The rest of the states lies in shells that aren't named, such as most elements' outer s, or in no orbital, as between the atoms. Most metals' empty p shells aren't projected on, so their neighbours' counts and shares take in part of that weight.", "The remaining notes are on the crystal's structure and ground state.", "In our tests on oxides, the gap in r²SCAN with a U missed measured ones by 0.5 eV on average, and was about as often too wide as too narrow.", "r²SCAN+U+rVV10 can choose the wrong magnetic order, or give one to a crystal that really has none."], "caution": "The crystal's structure or ground state is in some doubt; see the notes after the results.", "structure": {"cell": {"a": 4.977, "b": 6.097, "c": 7.828, "beta": 96.38}, "sites": [["Mn", "2e", 0.208, 0.25, 0.3081], ["C", "2e", 0.2884, 0.25, 0.0219], ["S", "2e", 0.7355, 0.25, 0.5846], ["O", "2e", 0.0473, 0.25, 0.0807], ["O", "2e", 0.335, 0.25, 0.8749], ["O", "2e", 0.4418, 0.25, 0.5285], ["O", "2e", 0.4726, 0.25, 0.1601], ["O", "2e", 0.8805, 0.25, 0.4322], ["O", "4f", 0.1902, 0.5611, 0.3022]], "relaxed_in": "r²SCAN+U+rVV10 (U = 1.7 eV on Mn)", "starting_structure": "a calculated one from the Alexandria database"}, "values": {"filled_shells": {"Mn 3d": {"electrons_per_atom": 4.8, "centre_eV": -4.34, "lower_mark_eV": -7.4, "upper_mark_eV": -1.6}, "C 2p": {"electrons_per_atom": 1.4, "centre_eV": -5.21, "lower_mark_eV": -6.7, "upper_mark_eV": -3.0}, "S 3p": {"electrons_per_atom": 1.2, "centre_eV": -7.42, "lower_mark_eV": -8.5, "upper_mark_eV": -3.9}, "O 2p": {"electrons_per_atom": 4.7, "centre_eV": -3.61, "lower_mark_eV": -8.0, "upper_mark_eV": -0.7}}, "shares_within_0.3_eV_of_the_valence_band_top_percent": {"O 2p": 94, "Mn 3d": 3, "C 2p": 1, "the rest": 2}, "shares_within_0.3_eV_of_the_conduction_band_bottom_percent": {"Mn 3d": 58, "O 2p": 28, "S 3p": 2, "the rest": 12}, "shares_of_the_highest_filled_state_percent": {"O 2p": 96, "Mn 3d": 2, "C 2p": 1, "the rest": 1}, "shares_of_the_lowest_empty_state_percent": {"Mn 3d": 60, "O 2p": 25, "S 3p": 2, "the rest": 13}}, "ground_state": {"method": "r²SCAN+U+rVV10", "program": "our DFT code", "energy_above_hull_meV_per_atom": 111, "magnetic_order": "antiferromagnetic"}, "notes_on_the_results": {"notes": ["The remaining notes are on the crystal's structure and ground state.", "In rougher runs, whose k-points may differ, another magnetic order lies only 1.4 meV per Mn above the one that is given, and has a gap in r²SCAN+U+rVV10 that is about 0.4 eV wider."]}, "run_times": {"this_property": ["Our DFT code, r²SCAN+U+rVV10 single point with density of states (20 atoms, 120 k-points, 693-point k-mesh for the density of states, spin-polarised): 2.0 min on 16 vCPUs (AMD EPYC)."]}}